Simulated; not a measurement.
{"formula": "Ba6PdAgAu2", "space_group": "R3", "property": "orbital make-up of the electronic states", "method": {"name": "r²SCAN, with Löwdin's projections of the states", "program": "our DFT code", "known_error": "In our tests on 61 crystals, our DFT code and VASP agreed within 0.05 eV on a centre and 1 point on a share nine times in ten, but another choice of orbitals often changes a share by 10 to 60% of itself, and typically moves a centre by 0.1 eV, or by 0.3 for an early metal's d and 0.7 for a metal's p."}, "notes": ["Our DFT code projects the states on free atoms' orbitals, made orthogonal by Löwdin's method, and our own script averages over energy, so counts and shares are approximate.", "A shell's centre is the mean energy of the middle 80% of its filled states, over all its element's atoms, and its marks are the means around their 10% and 90% points. Its count includes its share of the bonds, so a formally empty shell has one too.", "Energies are from the Fermi level, and states are counted down to −12 eV, or −17 for Ba 5p. A shell may have gaps between its marks, so its centre is a mean and needn't be a level. Weight in a distant band can pull a mark far out, and the centre too.", "Densities of states are of both spins, and are converged to about 5%, except beside narrow peaks and in dips. Those at the Fermi level are averaged over about 0.1 eV, so beside a steep edge they take in its tail.", "The rest of the states lies in shells that aren't named, such as most elements' outer s, or in no orbital, as between the atoms. Most metals' empty p shells aren't projected on, so their neighbours' counts and shares take in part of that weight.", "The empty d shell of Ba is projected on for the shares, and not for the counts.", "The d shell of Ba is wide enough to take in part of the neighbours' states, so its weight at the Fermi level can be too high.", "These states are calculated without spin–orbit coupling, which would split Au 5d and Ba 5p."], "values": {"filled_shells": {"Ba 5p": {"electrons_per_atom": 6.0, "centre_eV": -14.45, "lower_mark_eV": -14.6, "upper_mark_eV": -14.3}, "Pd 4d": {"electrons_per_atom": 9.7, "centre_eV": -2.88, "lower_mark_eV": -2.9, "upper_mark_eV": -2.8}, "Ag 4d": {"electrons_per_atom": 9.9, "centre_eV": -5.06, "lower_mark_eV": -5.1, "upper_mark_eV": -4.9}, "Au 5d": {"electrons_per_atom": 9.9, "centre_eV": -4.78, "lower_mark_eV": -4.9, "upper_mark_eV": -4.7}}, "states_at_the_fermi_level_per_eV_per_atom": 0.65, "mean_states_per_eV_per_atom_in_ranges_from_the_fermi_level": {"−1.5 to 0 eV": 0.47, "−0.3 to 0 eV": 0.55, "0 to 0.3 eV": 0.69, "0 to 1.5 eV": 1.28}, "shares_at_the_fermi_level_percent": {"Ba 5d": 63, "Pd 4d": 1, "Au 5d": 1, "the rest": 36}, "states_at_the_fermi_level_per_eV_per_atom_of_its_element": {"Ba 5d": 0.68, "Pd 4d": 0.046, "Ag 4d": 0.015, "Au 5d": 0.021}}, "structure": {"cell": {"a": 8.14, "c": 22.916}, "sites": [["Ba", "9b", 0.0038, 0.3287, 0], ["Ba", "9b", 0.0061, 0.6892, 0.8383], ["Pd", "3a", 0, 0, 0.9224], ["Ag", "3a", 0, 0, 0.4222], ["Au", "3a", 0, 0, 0.2516], ["Au", "3a", 0, 0, 0.7463]], "relaxed_in": "r²SCAN", "starting_structure": "a calculated one from the Alexandria database"}, "ground_state": {"method": "r²SCAN", "program": "our DFT code", "energy_above_hull_meV_per_atom": 35, "magnetic_order": "none"}, "notes_on_the_results": {"notes": ["Within 1.5 eV of the Fermi level the density of states, per eV and atom and averaged over about 0.1 eV, is highest (2.00) at +0.80 eV. Unaveraged, it is under 0.002, as in a gap or a very light band, from about −1.58 to −1.18 eV."]}, "run_times": {"this_property": ["Our DFT code, r²SCAN single point with density of states, 2 runs (10 atoms, 6×6×6 k-mesh, 10×10×10 k-mesh for the density of states): 1.9 min each on 16 vCPUs (AMD EPYC).", "Of these, the runs added for the analysis of the shells (methods run: r²SCAN) used 31 vCPU-minutes.", "Of these, the runs added for the analysis of the Fermi level (methods run: r²SCAN) used 30 vCPU-minutes.", "A calculation may also rest on runs that weren't added for it."]}}